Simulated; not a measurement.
{"formula": "CuMgInTe3", "space_group": "Cm", "property": "effective masses", "method": {"name": "r²SCAN+rVV10 without spin–orbit coupling or phonons, as the bare bands' conductivity masses, averaged over each edge's carriers at 300 K", "program": "The DFT code and BoltzTraP2 26.3.1", "known_error": "In our tests against HSE06 with spin–orbit coupling, r²SCAN's mean masses were 8% off for the electrons of 12 semiconductors and 13% off for the holes of nine, which were mostly too light."}, "notes": ["A carrier's mass is the harmonic mean over directions.", "The distance to the next band is the least at one k-point, among the states within 0.1 eV of the edge.", "Spin–orbit coupling on its heavy atoms can change the masses markedly.", "The remaining notes are on the crystal's structure and ground state.", "r²SCAN+rVV10 puts Cu's and Ag's filled d levels too high, so such a compound's gap is typically 0.6 to 1.1 eV too narrow, and can close.", "With spin–orbit coupling a gap in r²SCAN+rVV10 is usually too narrow, so it needn't be nearer the real one than the gap without."], "values": {"electron_mass_mₑ": 0.14, "electron_masses_by_direction_mₑ": {"along b": 0.13, "along c": 0.13, "normal to the bc plane": 0.16}, "electron_density_of_states_mass_mₑ": 0.13, "effective_density_of_conduction_states_at_300_K_per_cm3": 1.2e+18, "conduction_bottom_at": "Γ", "distance_to_the_next_conduction_band_eV": 1.6, "hole_mass_mₑ": 0.55, "hole_masses_by_direction_mₑ": {"along b": 0.23, "at 3° from c": 0.97, "at 3° from the normal to the bc plane": 13}, "hole_density_of_states_mass_mₑ": 1.3, "effective_density_of_valence_states_at_300_K_per_cm3": 3.6e+19, "valence_top_at": "Γ", "distance_to_the_next_valence_band_eV": 0.04}, "structure": {"cell": {"a": 14.751, "b": 4.444, "c": 6.274, "beta": 115.17}, "sites": [["Cu", "2a", 0, 0, 0], ["Mg", "2a", 0.3385, 0, 0.3247], ["In", "2a", 0.6631, 0, 0.6375], ["Te", "2a", 0.1573, 0, 0.9134], ["Te", "2a", 0.4985, 0, 0.2042], ["Te", "2a", 0.8448, 0, 0.5958]], "relaxed_in": "r²SCAN+rVV10", "starting_structure": "a calculated one, made by putting other elements into a structure from the Materials Project or the Crystallography Open Database and relaxing it with the learned potential PET-OMat"}, "ground_state": {"method": "r²SCAN+rVV10", "program": "dft", "energy_above_hull_meV_per_atom": 27, "magnetic_order": "none"}, "run_times": {"this_property": ["r²SCAN+rVV10 single point with band energies, 2 runs (6 atoms, 135 k-points): 25 s (bands at 1 k-point) and 38 s (bands at 88 k-points) on 4 vCPUs (AMD EPYC).", "r²SCAN+rVV10 single point with band energies, 4 runs (6 atoms, 135 k-points): from 19 s (bands at 290 k-points) to 24 s (bands at 265 k-points) on 16 vCPUs (AMD EPYC), summing to 85 s.", "BoltzTraP2, band interpolation and Boltzmann transport (6 atoms, 4 bands, 607 irreducible k-points): 6 s on 4 vCPUs (AMD EPYC).", "Together these used 27 vCPU-minutes."]}}